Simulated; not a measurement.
{"property": "how strain changes a hop's barrier", "host": "wurtzite AlN", "formula": "AlN", "defect": "an interstitial As", "symbol": "As_i", "method": "Plane-wave PAW DFT, in a supercell of 160 sites with one k-point away from Γ, Gaussian smearing of 0.01 eV and no symmetry, at 0 K and without vibrations, dispersion or spin–orbit coupling. The starts are the lowest form and the highest saddle of the lowest path for long-range travel that a search with elastic bands had found in r²SCAN, without strain and with an older build. r²SCAN relaxed the atoms to 0.005 eV/Å without strain, and to 0.01 at each strain of the series. The saddle, to twice those forces, came from a minimum-mode search that tested its curvature and order once but not its ends, and was mostly followed by relaxations across that mode and our own Newton steps along it. HSE06 and PBEsol each moved the atoms again, without strain. Each method has its own lattice and elastic constants, and its cutoff's middle is 570 eV in r²SCAN, 510 eV in HSE06 and 510 eV in PBEsol. Each relaxed cell was searched for lower electronic states. A strained one starts from the unstrained structure and magnetic order, so another form may come lower under strain. Dipoles come from the stress less the perfect supercell's, averaged over the defect's own symmetry. Charged formation energies have Kumagai and Oba's correction, with r²SCAN's static permittivity and its slope in the strain. Their dipoles take the band edge's own slope, in place of the program's estimated offset. A barrier is a plain difference of energies.", "known_error": "This kind missed its check against measurements. The main methods missed five measured migration volumes, all small, by 93% of their mean size on average. Only one was in a host with a gap, germanium, where r²SCAN has the right sign but over twice the size. No saddle's anisotropy was checked. A migration volume can depend on the supercell's size, mostly in oxides and Ge. In r²SCAN a larger supercell changed 13 of 77 migration volumes by over 10% and 0.5 Å³, with a median of 19% among those. Ten of them were among the 32 in oxides, and two among the five in Ge.", "definitions": "Strain and stress are positive in tension. The conventional cell's a lies along x and its b in the plane of x and y, and tensors are listed as xx, yy, zz, yz, xz and xy. The elastic dipole is minus the formation energy's slope in the strain, with the atoms' chemical potentials fixed. The relaxation volume is that energy's slope in the pressure, where 1 Å³ is 6.24 meV/GPa. It's the crystal's change of volume at a fixed number of sites. An atom's listed neighbours are only its nearest, and may leave out bonds that are over about a tenth longer. A charged defect's values depend on where its electrons go, and have the Fermi level tied to the valence band's top unless they name the conduction band. Where a strain splits either edge, dipoles and slopes take its mean. The barrier is the saddle's energy over the lowest form's, which needn't lie beside it, and leaves out the defect's formation. The migration dipole is the saddle's less the mean over the lowest form's orientations, and a positive migration volume means that pressure raises the barrier. Under biaxial strain the crystal is a film on the named plane with a free face, and under uniaxial stress a bar along the named direction with free sides, both by linear elasticity. Slopes are for the printed orientation under each equivalent plane or direction. The series takes at each sign the one that lowers the energy most, as if the defect could turn, and does so for the form and the saddle separately, so it gives the easiest copy of this hop, which needn't be enough for long-range travel. The barrier's slopes hold only while a strain splits the lowest form's orientations by less than kT.", "notes": ["Another form lay within 0.15 eV of the lowest, and could fall below it under strain.", "This charge needn't be the stable one at a given Fermi level."], "host_crystal": {"space_group": "P6_3mc", "a_b_c_Å": {"r²SCAN": [3.107, 3.107, 4.979], "HSE06": [3.105, 3.105, 4.968], "PBEsol": [3.113, 3.113, 4.982]}, "volume_per_atom_Å3": {"r²SCAN": 10.41, "HSE06": 10.37, "PBEsol": 10.45}, "bulk_modulus_GPa": {"r²SCAN": 210, "HSE06": 212, "PBEsol": 200}, "elastic_constants_in_r²SCAN_GPa": {"C11": 407, "C12": 137, "C13": 105, "C33": 383, "C44": 123, "C66": 135}, "band_gap_eV": {"r²SCAN": 4.91, "HSE06": 5.62, "PBEsol": 4.11}, "gap_under_pressure_meV_per_GPa": {"r²SCAN": 42.1, "HSE06": 43.7, "PBEsol": 41.2}}, "lowest_form": {"charge": -1, "net_spin_μB": 0, "structure_in_r²SCAN": {"point_group_within_0.1_Å": "m", "in_words": "One As has 1 N at 1.86 Å, 2 Al at 2.21 to 2.22 Å and 2 Al at 2.47 to 2.48 Å, and lies 0.42 Å from a site of N, which in the perfect crystal has 4 neighbours at a mean 1.89 Å. One N lies between the sites, with 2 Al at 1.79 Å, 1 As at 1.86 Å and 1 Al at 1.97 Å. The host's other largest moves are Al by 0.64 Å, Al by 0.41 Å, Al by 0.34 Å and N by 0.33 Å.", "nearest_atoms_Å": ["N 0.53 -0.30 0.71", "As -0.53 0.30 -0.71", "Al -0.28 -1.88 0.42", "Al 1.48 1.19 0.42", "Al -0.19 0.12 2.50", "Al -2.20 1.28 0.35", "Al -0.24 0.15 -2.91", "N -0.37 -1.85 2.34"]}, "Bader_charges_and_volumes_in_r²SCAN": "As -1.15 e and 22.1 Å³; N -2.11 e and 12.0 Å³; the perfect host's Al +2.50 e and 3.7 Å³; the perfect host's N -2.50 e and 17.1 Å³", "elastic_dipole_eV": {"r²SCAN": [34.7, 37.3, 23.7, 0.5, -0.9, 2.2], "HSE06": [35.1, 36.7, 23.8, 0.6, -1.1, 1.4], "PBEsol": [32.3, 34.5, 21.7, 0.7, -1.1, 1.9]}, "relaxation_volume_Å3": {"r²SCAN": 24.0, "HSE06": 23.7, "PBEsol": 23.2}, "relaxation_volume_with_the_Fermi_level_at_the_conduction_band_Å3": {"r²SCAN": 17.2, "HSE06": 16.7, "PBEsol": 16.6}}, "saddle": {"charge": -1, "net_spin_μB": 0, "structure_in_r²SCAN": {"point_group_within_0.1_Å": "m", "in_words": "One As lies between the sites, with 1 N at 1.93 Å, 1 Al at 2.11 Å and 3 Al at 2.31 to 2.35 Å. One Al lies between the sites, with 2 N at 1.80 to 1.81 Å, 1 As at 2.11 Å and 2 Al at 2.59 to 2.60 Å. One N lies between the sites, with 3 Al at 1.80 to 1.91 Å and 1 As at 1.93 Å. A site of Al, which in the perfect crystal has 4 neighbours at a mean 1.89 Å, is empty, with 3 N at 2.21 to 2.27 Å from its middle. A site of N, which in the perfect crystal has 4 neighbours at a mean 1.89 Å, is empty, with 3 Al at 1.97 to 2.04 Å from its middle. The host's other largest moves are N by 0.39 Å, N by 0.37 Å and N by 0.35 Å.", "nearest_atoms_Å": ["As -0.16 -0.12 0.60", "Al 1.57 0.93 0.02", "N -1.43 -0.85 -0.65", "N 0.95 2.57 -0.40", "Al -0.84 -0.49 -2.31", "N 2.67 -0.43 -0.41", "Al -0.85 -2.35 0.34", "Al -2.42 0.44 0.35", "N 0.91 0.54 2.57", "Al -0.80 -0.45 2.80", "Al 4.10 0.45 0.33", "Al 2.45 3.37 0.32"]}, "Bader_charges_and_volumes_in_r²SCAN": "As -1.18 e and 20.4 Å³; Al +2.40 e and 4.2 Å³; N -2.17 e and 13.7 Å³", "elastic_dipole_eV": {"r²SCAN": [43.2, 35.1, 21.7, -2.4, -4.1, 7.0], "HSE06": [43.0, 35.0, 21.5, -2.4, -4.2, 6.9], "PBEsol": [39.9, 32.7, 19.7, -2.3, -4.0, 6.3]}, "relaxation_volume_Å3": {"r²SCAN": 24.9, "HSE06": 24.5, "PBEsol": 24.0}, "relaxation_volume_with_the_Fermi_level_at_the_conduction_band_Å3": {"r²SCAN": 18.2, "HSE06": 17.5, "PBEsol": 17.4}}, "hop": {"largest_moves_between_its_ends": "As by (-0.9, -0.5, -1.5) Å, N by (-0.6, -0.3, -1.0) Å and Al by (0.7, 0.4, 0.8) Å", "barrier_eV": {"r²SCAN": 1.66, "HSE06": 1.68, "PBEsol": 1.49}, "migration_dipole_eV": {"r²SCAN": [7.2, -0.9, -2.0, -2.4, -4.1, 7.0], "HSE06": [7.1, -0.9, -2.3, -2.4, -4.2, 6.9], "PBEsol": [6.6, -0.7, -2.0, -2.3, -4.0, 6.3]}, "migration_volume_Å3": {"r²SCAN": 0.9, "HSE06": 0.8, "PBEsol": 0.9}, "slopes_of_the_barrier": {"meV_per_%_of_biaxial_strain": {"(0 0 1)": {"r²SCAN": -75, "HSE06": -76, "PBEsol": -71}}, "meV_per_%_of_strain_under_uniaxial_stress": {"[1 0 0], [1 1 0]": {"r²SCAN": -79, "HSE06": -78, "PBEsol": -72}, "[0 1 0]": {"r²SCAN": 78, "HSE06": 76, "PBEsol": 69}}}, "classical_rates_with_an_assumed_prefactor_of_1e13_per_s": {"at_400_°C": {"log10_of_hops_per_s": {"r²SCAN": 0.6, "HSE06": 0.4, "PBEsol": 1.8}, "factor_at_1_GPa_of_pressure": {"r²SCAN": 0.9, "HSE06": 0.92, "PBEsol": 0.91}, "range_of_the_methods_in_decades": 1.4}, "at_1000_°C": {"log10_of_hops_per_s": {"r²SCAN": 6.4, "HSE06": 6.3, "PBEsol": 7.1}, "factor_at_1_GPa_of_pressure": {"r²SCAN": 0.95, "HSE06": 0.95, "PBEsol": 0.95}, "range_of_the_methods_in_decades": 0.7}}}, "agreement_of_the_methods": "Each of the defect's volumes and slopes has 3 methods. Of the 8 that aren't close to zero, they agree on every sign, and their range is a median 5% of the largest size.", "series_in_r²SCAN": {"hydrostatic_pressure": {"volume_change_%": [-1.5, 0.0, 1.5], "pressure_GPa": [3.24, 0.0, -3.05], "lowest_form": {"mean_distance_from_As_to_its_1_nearest_N_Å": [1.862, 1.863, 1.865]}, "saddle": {"mean_distance_from_As_to_its_1_nearest_N_Å": [1.93, 1.931, 1.933]}, "barrier_eV": [1.68, 1.66, 1.643]}, "biaxial_strain_on_(0 0 1)": {"strain_%": [-2.0, -1.0, 0.0, 1.0, 2.0], "stress_GPa": [-10.58, -5.08, 0.0, 4.68, 8.97], "volume_change_per_unit_strain": 1.45, "lowest_form": {"mean_distance_from_As_to_its_1_nearest_N_Å": [1.861, 1.863, 1.863, 1.865, 1.867]}, "saddle": {"mean_distance_from_As_to_its_1_nearest_N_Å": [1.934, 1.933, 1.931, 1.928, 1.923]}, "barrier_eV": [1.823, 1.738, 1.66, 1.588, 1.519]}, "uniaxial_stress_along_[1 0 0]_unless_another_is_named": {"strain_%": [-1.0, 0.0, 1.0], "stress_GPa": [-3.56, 0.0, 3.39], "volume_change_per_unit_strain": 0.52, "lowest_form": {"direction": ["[1 0 0]", null, "[1 1 0]"], "mean_distance_from_As_to_its_1_nearest_N_Å": [1.869, 1.863, 1.875]}, "saddle": {"direction": ["[0 1 0]", null, "[1 0 0]"], "mean_distance_from_As_to_its_1_nearest_N_Å": [1.929, 1.931, 1.93]}, "barrier_eV": [1.602, 1.66, 1.622]}}, "run_times": ["r²SCAN relaxation and search for lower states of the perfect supercell, in the DFT code (160 atoms): 79 s on 8 vCPUs (AMD EPYC).", "r²SCAN relaxation and search for lower states, in the DFT code (161 atoms): 86 s on 8 vCPUs (AMD EPYC).", "r²SCAN relaxations and searches for lower states under strain of the perfect supercell, in the DFT code, 5 runs (160 atoms): 119 to 241 s each on 8 vCPUs (AMD EPYC).", "r²SCAN relaxations and searches for lower states under strain, in the DFT code (161 atoms): 688 s on 8 vCPUs (AMD EPYC).", "r²SCAN saddle search and search for lower states, in the DFT code (161 atoms): 623 s on 8 vCPUs (AMD EPYC).", "r²SCAN saddle searches and searches for lower states under strain, in the DFT code (161 atoms): 600 s on 8 vCPUs (AMD EPYC).", "HSE06 relaxation and search for lower states of the perfect supercell, in the DFT code (160 atoms): 27 s on one H200.", "HSE06 relaxation and search for lower states, in the DFT code (161 atoms): 25 s on one H200.", "HSE06 saddle search and search for lower states, in the DFT code (161 atoms): 31 s on one H200.", "PBEsol relaxation and search for lower states of the perfect supercell, in the DFT code (160 atoms): 36 s on 8 vCPUs (AMD EPYC).", "PBEsol relaxation and search for lower states, in the DFT code (161 atoms): 50 s on 8 vCPUs (AMD EPYC).", "PBEsol saddle search and search for lower states, in the DFT code (161 atoms): 77 s on 8 vCPUs (AMD EPYC)."]}